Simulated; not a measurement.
{"material": "amorphous Si₀.₆Zn₀.₄O₁.₆ on monolayer WSe₂", "family": "amorphous insulators on monolayer channels", "design": {"channel": "WSe2", "host": "Si", "guest": "Zn", "share": 0.4, "nitrogen": 0}, "what": "one periodic stack of amorphous Si₀.₆Zn₀.₄O₁.₆ and monolayer WSe₂, with two interfaces", "formula": "W12Zn22H8O92Se24Si33", "method": "A stack is periodic, with one perfect trigonal prismatic sheet of 12 formula units between the two faces of a film of the insulator. The film was melted and quenched alone by the learned potential PET-MAD, with every mass set to 25 u, and four hydrogens on each face, which extra anions balance (two H₂O in an oxide). Restraints kept it within 21 Å, the anions apart, and each hydrogen on an anion near its face. That potential, with D3's dispersion, laid the sheet on the film and set the stack's height. Then r²SCAN+rVV10 relaxed its atoms for up to about eight steps at Γ, and r²SCAN at one other k-point lined up the sheet and the film's middle by the potentials at their atoms. The insulator's edges are medians over 6 cells of the glass alone, which PET-MAD quenched and r²SCAN relaxed. They are from PBE0 with 1/ε∞ of exact exchange, in one snapshot of PET-MAD's zero-point and 300 K vibrations. The sheet is cut from the 2H crystal, as r²SCAN+rVV10 relaxes that. Its edges are the free sheet's in HSE06, each moved as spin–orbit coupling moves r²SCAN's. The code is our DFT code, but for the crystal, the spin–orbit shifts and the glass's ε∞, which are VASP's.", "check_against_measurements": {"summary": "This method failed its check, against 20 barriers for holes by photoemission on MoS₂ and WS₂ of one or more layers. A change of insulator was 1.31 eV off (root mean square), where 0.5 was allowed and predicting no change gives 1.28. The values were 1.0 eV off, and the worst, one each of TiO₂ and ZnO, 2.5 eV. Three changes of channel on silica were 0.95 eV off, against 0.57. Six conduction edges by internal photoemission were from 0.4 eV too low to 1.4 eV too high. These figures are from before hydrogen was tethered to the anions in the melt. The channel's gap, which the barrier for electrons subtracts, is unchecked, as are the density, the permittivity and the bonds.", "properties": {}}, "caveats": ["The barriers rest on the dipoles of the film's faces, which the potential and the assumed amount of hydrogen set, and the standard errors leave that out. The potential feels no long-range field, and nothing keeps a film unpolarised. So a stack's barriers are for the film's middle, between faces whose own can differ by 2 eV. An insulator that is grown on a sheet may meet it quite differently, and its screening of the sheet's gap isn't included.", "A stack has a gap if r²SCAN gives it over 0.3 eV at its one k-point. The others are averaged in, and the mean is unsound if they are the majority.", "By our own rule, a cell is partly crystallised if its cations' strongest Bragg peak is over half a perfect crystal's. Glassy ones have 0.15 to 0.4 of it, and some lie between.", "The hybrid's gaps of these glasses can miss those of real films by about 2 eV either way. Silica's is 9.9 eV against a measured 8.9 (Afanas'ev and Stesmans, 2000).", "The quick quench leaves defects in some films, such as molecules of water, or silicon with under four anions."], "against_photoemission": "This very pair wasn't compared. In the check's SiO₂ on multilayer WSe₂, the insulator's conduction edge over the channel's valence edge is 0.41 eV below one group's measured value. This design may miss by another amount.", "this_stack": {"electron_barrier_ev": 0.28, "hole_barrier_ev": 4.973, "r2scan_gap_at_one_k_point_ev": 1.129}, "mean_of_all_stacks": {"electron_barrier_ev": 1.11, "hole_barrier_ev": 4.145, "percent_with_a_gap": 93.75}, "partly_crystallised": false, "strongest_bragg_peak_of_the_cations": 0.173, "closest_pair_across_without_hydrogen": {"atoms": "Se–O", "angstrom": 3.06}, "hydrogens_on_no_anion": 0, "oxygens_with_two_or_more_hydrogens": 0, "silicons_with_under_four_anions": 0, "quench_ps": 13.8, "structure_from_learned_potential": {"lattice_angstrom": [[11.424, 0.0, 0.0], [-5.712, 9.894, 0.0], [0.0, 0.0, 27.271]], "sites_fractional": [["W", 0.193, 0.6813, 0.0575], ["Se", 0.8608, 0.3484, 0.9964], ["Se", 0.8598, 0.3477, 0.1186], ["W", 0.362, 0.0155, 0.0561], ["Se", 0.0262, 0.6801, 0.9962], ["Se", 0.0265, 0.6812, 0.1186], ["W", 0.1935, 0.1816, 0.0572], ["Se", 0.8591, 0.8472, 0.9965], ["Se", 0.8604, 0.8491, 0.1181], ["W", 0.3602, 0.514, 0.0581], ["Se", 0.0267, 0.1813, 0.9962], ["Se", 0.0271, 0.1809, 0.1183], ["W", 0.5266, 0.8481, 0.058], ["Se", 0.194, 0.5144, 0.9969], ["Se", 0.1932, 0.515, 0.1187], ["W", 0.5273, 0.3479, 0.0573], ["Se", 0.1922, 0.0133, 0.9966], ["Se", 0.195, 0.0137, 0.1166], ["W", 0.6936, 0.6807, 0.0579], ["Se", 0.3604, 0.3483, 0.9965], ["Se", 0.3598, 0.3461, 0.1186], ["W", 0.8598, 0.0149, 0.0573], ["Se", 0.5271, 0.681, 0.9977], ["Se", 0.5267, 0.6815, 0.1189], ["W", 0.6938, 0.1817, 0.0572], ["Se", 0.3606, 0.8469, 0.9961], ["Se", 0.3596, 0.8502, 0.1176], ["W", 0.8597, 0.5144, 0.0576], ["Se", 0.5285, 0.1826, 0.9954], ["Se", 0.5269, 0.1807, 0.1176], ["W", 0.0251, 0.846, 0.0571], ["Se", 0.6939, 0.5149, 0.9963], ["Se", 0.6931, 0.5139, 0.1191], ["W", 0.0266, 0.3476, 0.0576], ["Se", 0.6926, 0.0139, 0.9966], ["Se", 0.6932, 0.0149, 0.1188], ["O", 0.3003, 0.5902, 0.6152], ["O", 0.3119, 0.8914, 0.5943], ["O", 0.024, 0.8451, 0.7256], ["O", 0.0418, 0.3703, 0.7861], ["O", 0.9579, 0.6903, 0.3336], ["Si", 0.9772, 0.2421, 0.2796], ["O", 0.1979, 0.7531, 0.791], ["Si", 0.3864, 0.6449, 0.7482], ["O", 0.256, 0.5288, 0.7194], ["O", 0.3948, 0.0191, 0.8532], ["Zn", 0.2462, 0.9588, 0.5423], ["Zn", 0.4259, 0.4554, 0.5057], ["Si", 0.6426, 0.3651, 0.4907], ["O", 0.4962, 0.6675, 0.884], ["O", 0.2997, 0.1117, 0.41], ["O", 0.2614, 0.6695, 0.5339], ["Si", 0.1379, 0.277, 0.4711], ["O", 0.1212, 0.3761, 0.2658], ["Si", 0.9272, 0.6808, 0.6352], ["O", 0.7684, 0.2525, 0.7991], ["O", 0.3438, 0.952, 0.4892], ["O", 0.6155, 0.245, 0.2646], ["O", 0.2681, 0.2908, 0.5021], ["O", 0.8873, 0.6148, 0.58], ["O", 0.8178, 0.1312, 0.657], ["O", 0.5068, 0.2067, 0.7758], ["O", 0.4616, 0.0257, 0.3818], ["O", 0.4773, 0.6175, 0.5384], ["O", 0.804, 0.9505, 0.5513], ["Si", 0.9316, 0.8829, 0.694], ["O", 0.858, 0.2824, 0.2778], ["Si", 0.3839, 0.6912, 0.8545], ["Zn", 0.7677, 0.5685, 0.3576], ["O", 0.3111, 0.3076, 0.6254], ["O", 0.4202, 0.7187, 0.4393], ["O", 0.1606, 0.3128, 0.4135], ["Si", 0.3557, 0.1146, 0.7519], ["O", 0.3417, 0.6017, 0.805], ["O", 0.8881, 0.8139, 0.2315], ["Si", 0.333, 0.042, 0.3636], ["Si", 0.6906, 0.4724, 0.7053], ["O", 0.5026, 0.9327, 0.6568], ["Zn", 0.5141, 0.9272, 0.3364], ["O", 0.3339, 0.1949, 0.7075], ["Zn", 0.019, 0.6295, 0.2774], ["O", 0.9406, 0.1157, 0.2444], ["O", 0.0805, 0.2827, 0.5877], ["O", 0.1147, 0.4648, 0.3534], ["O", 0.3791, 0.1374, 0.3149], ["O", 0.4555, 0.9744, 0.2777], ["O", 0.9136, 0.8167, 0.6373], ["Si", 0.4671, 0.9341, 0.5998], ["Zn", 0.9304, 0.8873, 0.5432], ["O", 0.5, 0.8247, 0.5738], ["Zn", 0.8066, 0.9345, 0.2462], ["O", 0.6107, 0.0719, 0.7373], ["O", 0.3864, 0.1134, 0.2181], ["Si", 0.4776, 0.9496, 0.7123], ["Si", 0.6241, 0.7963, 0.854], ["Si", 0.7202, 0.6352, 0.4577], ["Zn", 0.8334, 0.0646, 0.4856], ["O", 0.7953, 0.5773, 0.426], ["O", 0.1834, 0.6315, 0.2791], ["O", 0.7402, 0.9042, 0.8887], ["O", 0.6215, 0.2691, 0.4448], ["Si", 0.1419, 0.7257, 0.8469], ["Si", 0.4619, 0.1203, 0.2691], ["Zn", 0.7782, 0.3201, 0.4018], ["Zn", 0.178, 0.6793, 0.5992], ["Zn", 0.1136, 0.0455, 0.4283], ["O", 0.788, 0.7386, 0.5032], ["O", 0.9942, 0.8807, 0.4009], ["O", 0.9889, 0.4547, 0.571], ["Zn", 0.3411, 0.7913, 0.4767], ["O", 0.4085, 0.7601, 0.2089], ["Zn", 0.8053, 0.0794, 0.5936], ["Si", 0.3796, 0.6635, 0.565], ["O", 0.1366, 0.8587, 0.8654], ["O", 0.4249, 0.8036, 0.7396], ["O", 0.5988, 0.4819, 0.4845], ["Si", 0.6505, 0.2217, 0.759], ["Zn", 0.184, 0.1904, 0.5705], ["O", 0.2598, 0.702, 0.877], ["O", 0.7964, 0.4343, 0.5103], ["Zn", 0.5474, 0.6734, 0.3116], ["Si", 0.5747, 0.79, 0.4218], ["O", 0.5198, 0.6412, 0.7333], ["O", 0.5902, 0.8315, 0.3639], ["O", 0.8144, 0.5694, 0.6709], ["Si", 0.8505, 0.4626, 0.566], ["O", 0.6243, 0.6767, 0.427], ["O", 0.9101, 0.1676, 0.8489], ["O", 0.2064, 0.8907, 0.354], ["O", 0.5389, 0.2679, 0.5342], ["O", 0.2411, 0.0625, 0.7935], ["Si", 0.9309, 0.1497, 0.6946], ["O", 0.915, 0.2839, 0.4157], ["Si", 0.413, 0.283, 0.6592], ["O", 0.8799, 0.1301, 0.7515], ["Si", 0.5811, 0.2262, 0.586], ["Zn", 0.4529, 0.0968, 0.4478], ["O", 0.6675, 0.9112, 0.4613], ["O", 0.5474, 0.42, 0.6766], ["Zn", 0.6486, 0.7966, 0.523], ["O", 0.8346, 0.4968, 0.2541], ["Si", 0.8993, 0.2306, 0.7962], ["O", 0.5783, 0.0831, 0.579], ["O", 0.5123, 0.8432, 0.8351], ["Zn", 0.388, 0.9026, 0.8042], ["O", 0.709, 0.3452, 0.7204], ["O", 0.6263, 0.8195, 0.2601], ["O", 0.9864, 0.0446, 0.6857], ["O", 0.2287, 0.12, 0.8836], ["Zn", 0.7773, 0.6359, 0.2584], ["Si", 0.766, 0.3527, 0.2845], ["O", 0.3597, 0.5602, 0.3076], ["O", 0.7787, 0.8154, 0.7182], ["Si", 0.0413, 0.3181, 0.3801], ["O", 0.0763, 0.7078, 0.6466], ["Zn", 0.0845, 0.7193, 0.7283], ["O", 0.0255, 0.115, 0.4734], ["O", 0.1163, 0.0047, 0.5553], ["O", 0.995, 0.5947, 0.8561], ["O", 0.4676, 0.1989, 0.6266], ["O", 0.7572, 0.3881, 0.3417], ["Zn", 0.2106, 0.4047, 0.6393], ["Si", 0.0447, 0.8463, 0.3512], ["Si", 0.0044, 0.3287, 0.548], ["Si", 0.2534, 0.0162, 0.8504], ["O", 0.9911, 0.2043, 0.3367], ["O", 0.1229, 0.0439, 0.2182], ["O", 0.8551, 0.205, 0.5353], ["O", 0.7306, 0.3475, 0.6001], ["O", 0.1237, 0.814, 0.24], ["Zn", 0.2986, 0.8097, 0.246], ["Si", 0.0486, 0.9005, 0.2484], ["Si", 0.0909, 0.4428, 0.7317], ["O", 0.6936, 0.5638, 0.7518], ["O", 0.3569, 0.981, 0.7276], ["Si", 0.2053, 0.5117, 0.3018], ["O", 0.059, 0.314, 0.6931], ["O", 0.6812, 0.7482, 0.8091], ["O", 0.6628, 0.5988, 0.311], ["O", 0.0425, 0.9395, 0.3055], ["O", 0.095, 0.3761, 0.4986], ["Si", 0.6731, 0.6946, 0.753], ["O", 0.0249, 0.5316, 0.7222], ["H", 0.2957, 0.102, 0.2198], ["H", 0.3672, 0.6636, 0.2123], ["H", 0.5532, 0.8095, 0.2373], ["H", 0.0792, 0.0975, 0.2262], ["H", 0.9995, 0.1834, 0.8562], ["H", 0.2213, 0.1013, 0.9184], ["H", 0.8, 0.9946, 0.8758], ["H", 0.9761, 0.5141, 0.8385]]}, "structure_after_r2scan": {"lattice_angstrom": [[11.424, 0.0, 0.0], [-5.712, 9.894, 0.0], [0.0, 0.0, 27.271]], "sites_fractional": [["W", 0.2505, 0.7472, 0.0565], ["Se", 0.9162, 0.4128, 0.9956], ["Se", 0.9165, 0.4129, 0.1184], ["W", 0.4176, 0.0802, 0.0556], ["Se", 0.0829, 0.7448, 0.9951], ["Se", 0.0836, 0.7471, 0.1177], ["W", 0.2493, 0.2469, 0.0563], ["Se", 0.9151, 0.9124, 0.9949], ["Se", 0.9169, 0.9132, 0.1175], ["W", 0.4165, 0.5792, 0.0575], ["Se", 0.0824, 0.2463, 0.9951], ["Se", 0.083, 0.2458, 0.1181], ["W", 0.5823, 0.9129, 0.0572], ["Se", 0.2504, 0.5792, 0.9959], ["Se", 0.2487, 0.5796, 0.118], ["W", 0.5828, 0.4125, 0.057], ["Se", 0.2493, 0.0797, 0.9951], ["Se", 0.2494, 0.0786, 0.1161], ["W", 0.7497, 0.7466, 0.0569], ["Se", 0.4171, 0.4139, 0.9956], ["Se", 0.4156, 0.4115, 0.1184], ["W", 0.9165, 0.0795, 0.0566], ["Se", 0.5824, 0.7458, 0.9965], ["Se", 0.5834, 0.7468, 0.1188], ["W", 0.7496, 0.2468, 0.057], ["Se", 0.4172, 0.9125, 0.9948], ["Se", 0.416, 0.9155, 0.1178], ["W", 0.9167, 0.5793, 0.0569], ["Se", 0.5846, 0.2479, 0.9951], ["Se", 0.582, 0.2452, 0.1181], ["W", 0.0818, 0.9118, 0.0558], ["Se", 0.7497, 0.5796, 0.9958], ["Se", 0.7497, 0.5799, 0.1184], ["W", 0.0825, 0.4123, 0.0568], ["Se", 0.749, 0.0797, 0.9959], ["Se", 0.75, 0.0795, 0.1182], ["O", 0.2994, 0.5698, 0.6219], ["O", 0.2984, 0.8623, 0.5905], ["O", 0.0235, 0.8222, 0.7285], ["O", 0.0252, 0.3397, 0.7862], ["O", 0.939, 0.6849, 0.3325], ["Si", 0.9514, 0.2418, 0.2791], ["O", 0.2261, 0.7756, 0.7932], ["Si", 0.3719, 0.6163, 0.7457], ["O", 0.2507, 0.4791, 0.7209], ["O", 0.3637, 0.025, 0.8657], ["Zn", 0.2536, 0.9387, 0.5338], ["Zn", 0.4137, 0.4899, 0.4856], ["Si", 0.6151, 0.3435, 0.4931], ["O", 0.4799, 0.6551, 0.8824], ["O", 0.2933, 0.085, 0.4152], ["O", 0.2657, 0.6353, 0.5378], ["Si", 0.1256, 0.275, 0.4666], ["O", 0.0971, 0.3709, 0.2638], ["Si", 0.92, 0.6516, 0.6399], ["O", 0.7491, 0.215, 0.8005], ["O", 0.3553, 0.9137, 0.4858], ["O", 0.5911, 0.2408, 0.2637], ["O", 0.2665, 0.3062, 0.4945], ["O", 0.8719, 0.5871, 0.5849], ["O", 0.8047, 0.0925, 0.6575], ["O", 0.483, 0.1625, 0.7798], ["O", 0.4478, 0.001, 0.3775], ["O", 0.4851, 0.5955, 0.5475], ["O", 0.8129, 0.921, 0.552], ["Si", 0.9271, 0.8565, 0.698], ["O", 0.8372, 0.288, 0.2761], ["Si", 0.3696, 0.6773, 0.8516], ["Zn", 0.7487, 0.5685, 0.3531], ["O", 0.3034, 0.2848, 0.6247], ["O", 0.4271, 0.652, 0.4513], ["O", 0.143, 0.3203, 0.4103], ["Si", 0.3341, 0.0853, 0.7514], ["O", 0.3226, 0.5855, 0.8028], ["O", 0.8543, 0.817, 0.2336], ["Si", 0.3217, 0.0263, 0.3639], ["Si", 0.6786, 0.4447, 0.7084], ["O", 0.4948, 0.9371, 0.6566], ["Zn", 0.5112, 0.9172, 0.3276], ["O", 0.3263, 0.1825, 0.7101], ["Zn", 0.9922, 0.6262, 0.2726], ["O", 0.909, 0.1099, 0.2466], ["O", 0.0784, 0.2649, 0.5851], ["O", 0.1011, 0.4744, 0.3497], ["O", 0.3656, 0.1368, 0.32], ["O", 0.4245, 0.972, 0.2761], ["O", 0.9079, 0.7881, 0.6423], ["Si", 0.4557, 0.9156, 0.5996], ["Zn", 0.9468, 0.8725, 0.5361], ["O", 0.4973, 0.8055, 0.5806], ["Zn", 0.7725, 0.9306, 0.2526], ["O", 0.5787, 0.0259, 0.7441], ["O", 0.3596, 0.1243, 0.2212], ["Si", 0.4483, 0.9165, 0.712], ["Si", 0.6116, 0.7813, 0.8543], ["Si", 0.7255, 0.611, 0.4563], ["Zn", 0.8263, 0.0325, 0.4878], ["O", 0.7925, 0.5466, 0.4227], ["O", 0.156, 0.6263, 0.2713], ["O", 0.7211, 0.8924, 0.8894], ["O", 0.6027, 0.2509, 0.4474], ["Si", 0.1408, 0.7191, 0.8437], ["Si", 0.4364, 0.1201, 0.27], ["Zn", 0.7773, 0.3619, 0.4047], ["Zn", 0.1746, 0.6544, 0.6007], ["Zn", 0.1111, 0.0301, 0.4314], ["O", 0.7991, 0.7145, 0.5015], ["O", 0.9815, 0.8708, 0.4022], ["O", 0.9674, 0.424, 0.5721], ["Zn", 0.3467, 0.7483, 0.4798], ["O", 0.4052, 0.7726, 0.2141], ["Zn", 0.8082, 0.0468, 0.5945], ["Si", 0.3856, 0.6417, 0.5726], ["O", 0.1114, 0.8361, 0.8632], ["O", 0.3902, 0.7593, 0.7262], ["O", 0.5879, 0.4704, 0.4816], ["Si", 0.6285, 0.1832, 0.7616], ["Zn", 0.1991, 0.1923, 0.5604], ["O", 0.2522, 0.6942, 0.8769], ["O", 0.7704, 0.4132, 0.5134], ["Zn", 0.5215, 0.6691, 0.3131], ["Si", 0.5755, 0.7597, 0.4252], ["O", 0.5132, 0.6232, 0.7361], ["O", 0.5557, 0.8059, 0.3722], ["O", 0.8118, 0.5395, 0.6772], ["Si", 0.8309, 0.4358, 0.5682], ["O", 0.6501, 0.6686, 0.4211], ["O", 0.8997, 0.1404, 0.8499], ["O", 0.188, 0.8827, 0.351], ["O", 0.514, 0.2518, 0.5378], ["O", 0.2198, 0.0395, 0.7927], ["Si", 0.9183, 0.1185, 0.6963], ["O", 0.9061, 0.3114, 0.415], ["Si", 0.4038, 0.2621, 0.6602], ["O", 0.8632, 0.0993, 0.7525], ["Si", 0.5612, 0.2022, 0.5865], ["Zn", 0.457, 0.0663, 0.4447], ["O", 0.6566, 0.8746, 0.4678], ["O", 0.5416, 0.3993, 0.6762], ["Zn", 0.6555, 0.7604, 0.5295], ["O", 0.8053, 0.4946, 0.2518], ["Si", 0.8845, 0.1998, 0.7975], ["O", 0.5562, 0.0609, 0.5738], ["O", 0.5007, 0.8287, 0.8306], ["Zn", 0.4093, 0.9325, 0.8216], ["O", 0.6843, 0.309, 0.7238], ["O", 0.5908, 0.8482, 0.2741], ["O", 0.9796, 0.0178, 0.6892], ["O", 0.1571, 0.0868, 0.8777], ["Zn", 0.7504, 0.631, 0.2538], ["Si", 0.7396, 0.3511, 0.2831], ["O", 0.3377, 0.5628, 0.3013], ["O", 0.775, 0.7883, 0.7224], ["Si", 0.0236, 0.3306, 0.3784], ["O", 0.0712, 0.6804, 0.6478], ["Zn", 0.1036, 0.7131, 0.7307], ["O", 0.0212, 0.1103, 0.4698], ["O", 0.1328, 0.0012, 0.5424], ["O", 0.9985, 0.5797, 0.8401], ["O", 0.4528, 0.1709, 0.6296], ["O", 0.7284, 0.3865, 0.3399], ["Zn", 0.2023, 0.3783, 0.6399], ["Si", 0.0274, 0.8407, 0.3501], ["Si", 0.9893, 0.3032, 0.5483], ["Si", 0.2158, 0.9985, 0.8516], ["O", 0.9645, 0.2108, 0.3372], ["O", 0.0952, 0.0428, 0.2183], ["O", 0.8435, 0.1704, 0.5378], ["O", 0.7117, 0.319, 0.6019], ["O", 0.0909, 0.8113, 0.2388], ["Zn", 0.272, 0.8111, 0.2439], ["Si", 0.0179, 0.8999, 0.2482], ["Si", 0.0865, 0.4135, 0.7328], ["O", 0.6776, 0.5344, 0.7549], ["O", 0.3329, 0.9581, 0.7221], ["Si", 0.1821, 0.5117, 0.2963], ["O", 0.0398, 0.2842, 0.693], ["O", 0.6713, 0.7275, 0.812], ["O", 0.6454, 0.6079, 0.3091], ["O", 0.018, 0.935, 0.3065], ["O", 0.0703, 0.3586, 0.4977], ["Si", 0.6638, 0.6697, 0.7566], ["O", 0.0487, 0.5263, 0.7261], ["H", 0.2664, 0.1061, 0.222], ["H", 0.3664, 0.6758, 0.2127], ["H", 0.5136, 0.8193, 0.2454], ["H", 0.0533, 0.0984, 0.2248], ["H", 0.9875, 0.151, 0.8572], ["H", 0.1624, 0.0894, 0.9131], ["H", 0.7921, 0.9796, 0.877], ["H", 0.9994, 0.5011, 0.8278]]}, "definitions": "The barrier for holes is the channel's valence edge less the insulator's, and that for electrons is the insulator's conduction edge less the channel's. By our own rule, the glass's valence edge passes over one filled level for every 20 anions, which in oxides usually puts it 0.2 to 0.7 eV under the highest, and with nitrogen can put it further. Its conduction edge passes over up to as many empty levels that are spread over fewer than ten atoms.", "run_times": ["r²SCAN and HSE06 on the channel in our DFT code, 2 runs (3 to 12 atoms): 24 to 45 s each on 16 vCPUs (AMD EPYC, Intel Xeon).", "melt, quench and vibrations of the glass with PET-MAD, 6 runs (122 atoms): 2,697 to 2,878 s each on 4 vCPUs (AMD EPYC).", "r²SCAN relaxation of the glass in our DFT code, 6 runs (122 atoms): 126 to 571 s each on 16 vCPUs (AMD EPYC).", "levels of the glass in our DFT code, once with HSE06 and twice with dielectric-dependent PBE0, 6 runs (122 atoms): 327 to 567 s each on 16 vCPUs (AMD EPYC, Intel Xeon).", "melt and quench of the film with PET-MAD, 16 runs (155 atoms): 1,751 to 3,048 s each on 4 vCPUs (AMD EPYC).", "relaxation of the sheet on the film with PET-MAD and D3, 16 runs (191 atoms): 225 to 1,065 s each on 4 vCPUs (AMD EPYC).", "r²SCAN+rVV10 relaxation of the stack in our DFT code, 16 runs (191 atoms): 89 to 260 s each on 16 vCPUs (AMD EPYC, Intel Xeon)."]}